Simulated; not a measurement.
{"formula": "SrCa2TeO6", "space_group": "P2_1/c", "property": "effective masses", "method": {"name": "r²SCAN without spin–orbit coupling or phonons, as the bare bands' conductivity masses, averaged over each edge's carriers at 300 K", "program": "The DFT code and BoltzTraP2 26.3.1", "known_error": "We have no test on bands as narrow as its holes', whose masses depend strongly on the functional, and whose real carriers often hop as small polarons, while in our tests the electrons' masses of 12 semiconductors were 8% off HSE06's."}, "notes": ["A carrier's mass is the harmonic mean over directions.", "The distance to the next band is the least at one k-point, among the states within 0.1 eV of the edge.", "Coordinates of k are in the reciprocal axes of the conventional cell.", "The remaining notes are on the crystal's structure and ground state.", "The gap in r²SCAN is typically 20 to 30% too narrow, by our tests."], "values": {"electron_mass_mₑ": 0.53, "electron_masses_by_direction_mₑ": {"along b": 0.51, "along a": 0.52, "normal to the ab plane": 0.57}, "electron_density_of_states_mass_mₑ": 0.52, "effective_density_of_conduction_states_at_300_K_per_cm3": 9.3e+18, "conduction_bottom_at": "Γ", "distance_to_the_next_conduction_band_eV": 0.19, "hole_mass_mₑ": 4.1, "hole_masses_by_direction_mₑ": {"normal to the ab plane": 2.5, "along b": 5.9, "along a": 6.3}, "hole_density_of_states_mass_mₑ": 4.6, "effective_density_of_valence_states_at_300_K_per_cm3": 2.5e+20, "valence_top_at": "zone-boundary point k = (0.5, 0, 0)", "distance_to_the_next_valence_band_eV": 0.0}, "structure": {"cell": {"a": 5.635, "b": 5.996, "c": 9.874, "beta": 123.79}, "sites": [["Sr", "2a", 0, 0, 0], ["Ca", "4e", 0.2191, 0.0453, 0.731], ["Te", "2d", 0.5, 0, 0.5], ["O", "4e", 0.1774, 0.1635, 0.4638], ["O", "4e", 0.2505, 0.7403, 0.4053], ["O", "4e", 0.4102, 0.0897, 0.2875]], "relaxed_in": "r²SCAN", "starting_structure": "a calculated one from the Alexandria database"}, "ground_state": {"method": "r²SCAN", "program": "dft", "energy_above_hull_meV_per_atom": 61, "magnetic_order": "none"}, "run_times": {"this_property": ["r²SCAN single point with band energies, 5 runs (20 atoms, 36 k-points): from 9 s (bands at 63 k-points) to 22 s (bands at 320 k-points) on 16 vCPUs (AMD EPYC), summing to 80 s.", "BoltzTraP2, band interpolation and Boltzmann transport (20 atoms, 7 bands, 564 irreducible k-points): 7 s on 4 vCPUs (AMD EPYC).", "Together these used 22 vCPU-minutes."]}}